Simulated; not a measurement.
{"series": "Binding of Cl⁻, to give Zr(IV) with n × chloride, at a net charge of +4 − n", "what_changes": "the number of ligands, n", "about": "These values are gathered from the members' own records, and the series may have further members that aren't given here. A pair of members is compared in the methods that have both. The methods disagree on it if two put it in opposite orders, each by more than any stated margin, and it's otherwise too close to tell if one is within that margin. Signs are counted likewise. A percentage is null where the mean size is within the margin. Agreement between methods doesn't show that they're right.", "quantities": [{"quantity": "log₁₀ K of binding, with 12 outer waters", "methods_and_checks": ["Single points in def2-TZVPD and SMD water, with any CCSD(T) in a local approximation (DLPNO) and near its basis limit, on B3LYP-D4's structures and vibrations of the lowest forms that a learned potential proposed, at 25 °C. Any CCSD(T) has ωB97M-V's outer waters. All methods share their arrangements, which scatter by about 6 kJ/mol a solute, so small differences between members may be chance. Against 553 binding constants that were measured, or follow from measured constants, ωB97M-V's values with 12 outer waters were 2.5 powers of ten off on average (50% of their mean size), with a mean error of +1.8. The other methods' average misses were: PBE0-D3(BJ) 3.3, r²SCAN-D4 2.9, CCSD(T) 2.5 (on 131). Between like-charged cases that differ only in the ion or the ligand, the 2741 changes were off by 67% of their measured mean size, and 92% of the 1754 of a power of ten or more had the right sign. Within one oxidation state, the 2708 changes were off by 67% of their measured mean size, and 92% of the 1736 of a power of ten or more had the right sign. The check of ωB97M-V, whose marks were 2 powers of ten, 50% and 85%, was missed."], "members": [{"member": "n = 1", "note": "[Zr(H₂O)₈]⁴⁺ + Cl⁻ ⇌ [ZrCl(H₂O)₇]³⁺ + H₂O.", "ωB97M-V": 0.7, "PBE0-D3(BJ)": 0.7, "r²SCAN-D4": 0.4, "CCSD(T)": 3.9}, {"member": "n = 2", "note": "[ZrCl(H₂O)₇]³⁺ + Cl⁻ ⇌ [ZrCl₂(H₂O)₆]²⁺ + H₂O.", "ωB97M-V": -5.6, "PBE0-D3(BJ)": -3.9, "r²SCAN-D4": -5.1, "CCSD(T)": -3.4}, {"member": "n = 3", "note": "[ZrCl₂(H₂O)₆]²⁺ + Cl⁻ ⇌ [ZrCl₃(H₂O)₄]⁺ + 2 H₂O.", "ωB97M-V": -1.5, "PBE0-D3(BJ)": 0.1, "r²SCAN-D4": -1.2, "CCSD(T)": 1.0}, {"member": "n = 4", "note": "[ZrCl₃(H₂O)₄]⁺ + Cl⁻ ⇌ [ZrCl₄(H₂O)₂] + 2 H₂O.", "ωB97M-V": -6.5, "PBE0-D3(BJ)": -2.8, "r²SCAN-D4": -5.0, "CCSD(T)": -3.9}, {"member": "n = 5", "note": "[ZrCl₄(H₂O)₂] + Cl⁻ ⇌ [ZrCl₅(H₂O)]⁻ + H₂O.", "ωB97M-V": -0.7, "PBE0-D3(BJ)": -0.8, "r²SCAN-D4": -1.7, "CCSD(T)": 0.5}, {"member": "n = 6", "note": "[ZrCl₅(H₂O)]⁻ + Cl⁻ ⇌ [ZrCl₆]²⁻ + H₂O.", "ωB97M-V": -5.7, "PBE0-D3(BJ)": -6.4, "r²SCAN-D4": -6.5, "CCSD(T)": -4.8}], "agreement": {"margin": 0.5, "all methods": {"on_each_member's_sign": {"agree": 3, "disagree": 1, "too_close_to_tell": 2}, "on_each_pair's_order": {"agree": 11, "disagree": 3, "too_close_to_tell": 1}}, "PBE0-D3(BJ) against ωB97M-V": {"on_each_member's_sign": {"agree": 5, "disagree": 0, "too_close_to_tell": 1}, "on_each_pair's_order": {"agree": 11, "disagree": 3, "too_close_to_tell": 1}, "mean_difference": 1.03, "mean_absolute_difference_as_percent_of_the_mean_size": 37.7, "mean_absolute_difference_in_changes_between_members_as_percent_of_their_mean_size": 52.6}, "r²SCAN-D4 against ωB97M-V": {"on_each_member's_sign": {"agree": 5, "disagree": 0, "too_close_to_tell": 1}, "on_each_pair's_order": {"agree": 11, "disagree": 1, "too_close_to_tell": 3}, "mean_difference": 0.0333, "mean_absolute_difference_as_percent_of_the_mean_size": 21.3, "mean_absolute_difference_in_changes_between_members_as_percent_of_their_mean_size": 30.9}, "CCSD(T) against ωB97M-V": {"on_each_member's_sign": {"agree": 4, "disagree": 1, "too_close_to_tell": 1}, "on_each_pair's_order": {"agree": 11, "disagree": 1, "too_close_to_tell": 3}, "mean_difference": 2.1, "mean_absolute_difference_as_percent_of_the_mean_size": 60.9, "mean_absolute_difference_in_changes_between_members_as_percent_of_their_mean_size": 29.0}}}, {"quantity": "log₁₀ K of binding, with no outer waters", "methods_and_checks": ["Single points in def2-TZVPD and SMD water, with any CCSD(T) in a local approximation (DLPNO) and near its basis limit, on B3LYP-D4's structures and vibrations of the lowest forms that a learned potential proposed, at 25 °C. Each species' form was chosen by ωB97M-V, allowing for outer waters, and so needn't be its lowest without them, or in another method. Against 553 binding constants that were measured, or follow from measured constants, ωB97M-V's values with no outer waters were 9.3 powers of ten off on average (185% of their mean size), with a mean error of +9.3. The other methods' average misses were: PBE0-D3(BJ) 10.0, r²SCAN-D4 10.1, LC-ωPBE-D3(BJ) 10.4, CCSD(T) 9.1 (on 188). Between like-charged cases that differ only in the ion or the ligand, the 2741 changes were off by 121% of their measured mean size, and 93% of the 1754 of a power of ten or more had the right sign. Within one oxidation state, the 2708 changes were off by 120% of their measured mean size, and 93% of the 1736 of a power of ten or more had the right sign. The check of ωB97M-V, whose marks were 2 powers of ten, 50% and 85%, was missed."], "members": [{"member": "n = 1", "note": "[Zr(H₂O)₈]⁴⁺ + Cl⁻ ⇌ [ZrCl(H₂O)₇]³⁺ + H₂O.", "ωB97M-V": 7.5, "PBE0-D3(BJ)": 8.7, "r²SCAN-D4": 8.8, "LC-ωPBE-D3(BJ)": 7.9, "CCSD(T)": 10.7}, {"member": "n = 2", "note": "[ZrCl(H₂O)₇]³⁺ + Cl⁻ ⇌ [ZrCl₂(H₂O)₆]²⁺ + H₂O.", "ωB97M-V": 8.9, "PBE0-D3(BJ)": 10.0, "r²SCAN-D4": 9.7, "LC-ωPBE-D3(BJ)": 9.4, "CCSD(T)": 11.2}, {"member": "n = 3", "note": "[ZrCl₂(H₂O)₆]²⁺ + Cl⁻ ⇌ [ZrCl₃(H₂O)₄]⁺ + 2 H₂O.", "ωB97M-V": 9.4, "PBE0-D3(BJ)": 11.7, "r²SCAN-D4": 10.5, "LC-ωPBE-D3(BJ)": 11.1, "CCSD(T)": 11.9}, {"member": "n = 4", "note": "[ZrCl₃(H₂O)₄]⁺ + Cl⁻ ⇌ [ZrCl₄(H₂O)₂] + 2 H₂O.", "ωB97M-V": 8.4, "PBE0-D3(BJ)": 10.6, "r²SCAN-D4": 9.6, "LC-ωPBE-D3(BJ)": 9.6, "CCSD(T)": 11.0}, {"member": "n = 5", "note": "[ZrCl₄(H₂O)₂] + Cl⁻ ⇌ [ZrCl₅(H₂O)]⁻ + H₂O.", "ωB97M-V": 8.0, "PBE0-D3(BJ)": 8.6, "r²SCAN-D4": 8.3, "LC-ωPBE-D3(BJ)": 8.6, "CCSD(T)": 9.2}, {"member": "n = 6", "note": "[ZrCl₅(H₂O)]⁻ + Cl⁻ ⇌ [ZrCl₆]²⁻ + H₂O.", "ωB97M-V": 4.5, "PBE0-D3(BJ)": 4.8, "r²SCAN-D4": 4.5, "LC-ωPBE-D3(BJ)": 5.0, "CCSD(T)": 5.5}], "agreement": {"margin": 0.5, "all methods": {"on_each_member's_sign": {"agree": 6, "disagree": 0}, "on_each_pair's_order": {"agree": 9, "disagree": 1, "too_close_to_tell": 5}}, "PBE0-D3(BJ) against ωB97M-V": {"on_each_member's_sign": {"agree": 6, "disagree": 0}, "on_each_pair's_order": {"agree": 11, "disagree": 0, "too_close_to_tell": 4}, "mean_difference": 1.28, "mean_absolute_difference_as_percent_of_the_mean_size": 16.5, "mean_absolute_difference_in_changes_between_members_as_percent_of_their_mean_size": 51.2}, "r²SCAN-D4 against ωB97M-V": {"on_each_member's_sign": {"agree": 6, "disagree": 0}, "on_each_pair's_order": {"agree": 11, "disagree": 0, "too_close_to_tell": 4}, "mean_difference": 0.783, "mean_absolute_difference_as_percent_of_the_mean_size": 10.1, "mean_absolute_difference_in_changes_between_members_as_percent_of_their_mean_size": 32.6}, "LC-ωPBE-D3(BJ) against ωB97M-V": {"on_each_member's_sign": {"agree": 6, "disagree": 0}, "on_each_pair's_order": {"agree": 11, "disagree": 0, "too_close_to_tell": 4}, "mean_difference": 0.817, "mean_absolute_difference_as_percent_of_the_mean_size": 10.5, "mean_absolute_difference_in_changes_between_members_as_percent_of_their_mean_size": 29.9}, "CCSD(T) against ωB97M-V": {"on_each_member's_sign": {"agree": 6, "disagree": 0}, "on_each_pair's_order": {"agree": 9, "disagree": 0, "too_close_to_tell": 6}, "mean_difference": 2.13, "mean_absolute_difference_as_percent_of_the_mean_size": 27.4, "mean_absolute_difference_in_changes_between_members_as_percent_of_their_mean_size": 52.9}}}, {"quantity": "the product's shortest bond from the centre to that ligand, in Å", "methods_and_checks": ["B3LYP-D4 in C-PCM water, with no outer waters. Each species' form was chosen by ωB97M-V, allowing for outer waters, and so needn't be its lowest without them, or in another method."], "members": [{"member": "n = 1", "note": "In [ZrCl(H₂O)₇]³⁺.", "B3LYP-D4": 2.467}, {"member": "n = 2", "note": "In [ZrCl₂(H₂O)₆]²⁺.", "B3LYP-D4": 2.473}, {"member": "n = 3", "note": "In [ZrCl₃(H₂O)₄]⁺.", "B3LYP-D4": 2.445}, {"member": "n = 4", "note": "In [ZrCl₄(H₂O)₂].", "B3LYP-D4": 2.406}, {"member": "n = 5", "note": "In [ZrCl₅(H₂O)]⁻.", "B3LYP-D4": 2.424}, {"member": "n = 6", "note": "In [ZrCl₆]²⁻.", "B3LYP-D4": 2.502}]}]}